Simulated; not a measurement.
{"formula": "Rb2LiInH6", "space_group": "Fm-3m", "property": "relaxed structure and formation energy", "method": {"name": "r²SCAN", "program": "dft", "known_error": "On compounds other than oxides and halides in our tests, it missed measured formation enthalpies by 0.06 eV per atom and volumes by 1.6% on average. Its competing phases and elements may have used any of our builds. Put on one zero, their energies agreed within 0.13 meV per atom in nine of ten, but about one magnetic run in fifty ended in another state."}, "notes": ["A learned potential took the relaxation's first steps, and DFT finished it. No distortion of lower symmetry was looked for, except any that an order of spins or orbitals brings, so the crystal may be unstable against one.", "The hull is built from a list of measured and predicted phases of these elements, in the same method. Most of those were relaxed by a learned potential and then loosely by DFT, which in a few left the potential's cell as it was.", "The formation energy leaves out zero-point energy, which matters with so much hydrogen.", "The formation energy is relative to bcc Rb, bcc Li, tetragonal In and H₂ molecules.", "Our list of phases has no other structure of this formula, so none was compared.", "The gap in r²SCAN is typically 20 to 30% too narrow, by our tests."], "structure": {"cell": {"a": 8.329}, "sites": [["Rb", "8c", 0.25, 0.25, 0.25], ["Li", "4a", 0, 0, 0], ["In", "4b", 0.5, 0.5, 0.5], ["H", "24e", 0.2628, 0, 0]], "relaxed_in": "r²SCAN", "before_relaxation": {"source": "a calculated one from the Alexandria database", "space_group": "Fm-3m", "cell": {"a": 8.315}, "sites": [["Rb", "8c", 0.25, 0.25, 0.25], ["Li", "4a", 0, 0, 0], ["In", "4b", 0.5, 0.5, 0.5], ["H", "24e", 0.2606, 0, 0]]}}, "values": {"formation_energy_eV_per_atom": -0.206, "energy_above_hull_meV_per_atom": 35, "cohesive_energy_eV_per_atom": 2.15, "band_gap_eV": 1.58, "gap_is_direct": false, "least_direct_gap_eV": 2.03, "density_g_per_cm3": 3.43, "volume_Å3_per_atom": 14.45, "magnetic_order": "none", "dimensions_of_bonding": 3, "is_polar": false, "nearest_neighbours_Å": {"In–H": 1.98, "Li–H": 2.19, "Rb–H": 2.95}, "neighbours": {"Rb": "12 H at 2.95 Å [RbH₁₂ cuboctahedron]", "Li": "6 H at 2.19 Å [LiH₆ octahedron]", "In": "6 H at 1.98 Å [InH₆ octahedron]", "H": "1 In at 1.98 Å, 1 Li at 2.19 Å and 4 Rb at 2.95 Å"}, "shortest_distances_of_other_pairs_Å": {"Rb–Li": 3.61, "Rb–In": 3.61}, "lowest_mixture_of_other_formulas": [{"formula": "RbInH2", "space_group": "Cmcm", "share_of_atoms": 0.4, "formation_energy_eV_per_atom": -0.24, "structure_is_from": "OQMD"}, {"formula": "LiH", "space_group": "Fm-3m", "share_of_atoms": 0.2, "formation_energy_eV_per_atom": -0.468, "structure_is_from": "the Materials Project"}, {"formula": "RbH", "space_group": "Fm-3m", "share_of_atoms": 0.2, "formation_energy_eV_per_atom": -0.257, "structure_is_from": "the Materials Project"}, {"formula": "H2", "share_of_atoms": 0.2}], "energy_above_that_mixture_meV_per_atom": 35}, "notes_on_the_results": {"notes": ["Through its 6 H, Li shares corners with 6 In. Through its 6 H, In shares corners with 6 Li. That count leaves out Rb.", "No moments survive from a start with parallel spins.", "The band gap is indirect, from X to Γ. The least direct gap lies at Γ."]}, "run_times": {"relaxation_and_ground_state": ["The learned potential PET-MAD, first guess at the structure, which DFT may not use (10 atoms): 10 s on 4 vCPUs (AMD EPYC).", "r²SCAN single point, 2 runs (10 atoms): 7 s (4×4×4 k-mesh, spin-polarised) and 7 s (7×7×7 k-mesh) on 4 vCPUs (Intel Xeon).", "r²SCAN relaxation (10 atoms, 4×4×4 k-mesh, 4 steps): 7 s on 4 vCPUs (Intel Xeon).", "r²SCAN single point with band energies, 2 runs (10 atoms, 4×4×4 k-mesh): 5 s (bands at 11 k-points) and 8 s (bands at 33 k-points) on 4 vCPUs (Intel Xeon).", "Together these used 2.9 vCPU-minutes."]}}